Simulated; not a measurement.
{"formula": "SF6", "space_group": "C2/m", "property": "relaxed structure and formation energy", "method": {"name": "r²SCAN+rVV10", "program": "dft", "known_error": "On crystals of molecules or chains in our tests, it missed measured formation enthalpies by 0.07 eV per atom and volumes by 3% on average; but in 131 F-rich crystals, r²SCAN+rVV10, mostly without a U, made every volume smaller than the measured one, by 6% on average."}, "notes": ["A learned potential took the relaxation's first steps, and DFT finished it. No distortion of lower symmetry was looked for, except any that an order of spins or orbitals brings, so the crystal may be unstable against one.", "The hull is built from a list of measured and predicted phases of these elements, in the same method. Most of those were relaxed by a learned potential and then loosely by DFT, which in a few left the potential's cell as it was.", "The cohesive energy is relative to free atoms, and not to free molecules.", "A label such as S1 counts that element's sites, in the structure's order.", "In a crystal of molecules, the gap in r²SCAN+rVV10 was typically 35 to 45% narrower than by G₀W₀ in our tests."], "caution": "Some of these results are doubtful; see the notes after them.", "values": {"formation_energy_eV_per_atom": -1.961, "energy_above_hull_meV_per_atom": 0, "cohesive_energy_eV_per_atom": 3.16, "band_gap_eV": 7.4, "gap_is_direct": false, "least_direct_gap_eV": 7.44, "density_g_per_cm3": 2.93, "volume_Å3_per_atom": 11.82, "magnetic_order": "none", "dimensions_of_bonding": 0, "is_polar": false, "nearest_neighbours_Å": {"S–F": 1.57}, "neighbours": {"S1 and S2": "6 F at 1.57 Å", "F1, F2, F3, F4, F5 and F6": "1 S at 1.57 Å"}, "lowest_mixture_of_other_formulas": [{"formula": "SF4", "space_group": "P2_12_12_1", "share_of_atoms": 0.714, "formation_energy_eV_per_atom": -1.778, "structure_is_from": "the Materials Project"}, {"formula": "F2", "space_group": "Cmce", "share_of_atoms": 0.286, "formation_energy_eV_per_atom": -0.092, "structure_is_from": "the Materials Project"}], "energy_above_that_mixture_meV_per_atom": -665}, "measured": ["Measured at an unlisted temperature: a = 13.803 Å, b = 8.139 Å, c = 4.749 Å and β = 95.59° (Fizika Nizkikh Temperatur 26, 404, 2000; COD 1526434). The relaxed volume is 6.5% smaller. In the measured cell, the relaxed fractional coordinates put every atom within 0.09 Å of its measured place.", "Measured on SF6 (phase not stated): density 2.863 g/cm³ (77.95 K).", "Measured on SF6 (phase not stated): density 2.51 g/cm³ (solid).", "Measured: volume 12.64 Å³/atom (diffraction)."], "structure": {"cell": {"a": 13.445, "b": 7.991, "c": 4.643, "beta": 95.78}, "sites": [["S", "2a", 0, 0, 0], ["S", "4i", 0.3319, 0, 0.42], ["F", "4i", 0.0705, 0, 0.2917], ["F", "4i", 0.2533, 0, 0.6493], ["F", "4i", 0.4104, 0, 0.1906], ["F", "8j", 0.0666, 0.1393, 0.876], ["F", "8j", 0.1063, 0.3607, 0.4019], ["F", "8j", 0.23, 0.3607, 0.7584]], "relaxed_in": "r²SCAN+rVV10", "before_relaxation": {"source": "a measured one from the Crystallography Open Database", "space_group": "C2/m", "cell": {"a": 13.803, "b": 8.139, "c": 4.749, "beta": 95.59}, "sites": [["S", "2a", 0, 0, 0], ["S", "4i", 0.3316, 0, 0.4156], ["F", "4i", 0.0686, 0, 0.2815], ["F", "4i", 0.253, 0, 0.6307], ["F", "4i", 0.4103, 0, 0.2005], ["F", "8j", 0.0641, 0.1355, 0.8779], ["F", "8j", 0.1103, 0.3644, 0.4072], ["F", "8j", 0.2264, 0.3644, 0.7616]]}}, "notes_on_the_results": {"notes": ["Its volume ends 7% smaller than in the measured structure from which it began. The calculation leaves out thermal and zero-point expansion.", "The strongest bonds, judged by their lengths, form separate SF₆ groups, and the shortest contact between those is F–F at 2.82 Å.", "The formation energy is relative to orthorhombic S₈ and F₂ molecules.", "Another structure of this formula, one from the Materials Project in space group P-3m1, lies 1 meV per atom above the crystal, which counts as a tie, and has nearly the same volume.", "No moments survive from a start with parallel spins.", "The band gap is indirect, from the zone-boundary point k = (1, 0, 0) to Γ. The least direct gap lies at Γ. Here k is in the reciprocal axes of the conventional cell."]}, "run_times": {"relaxation_and_ground_state": ["r²SCAN+rVV10 single point (21 atoms, 36 k-points, spin-polarised): 30 s on 16 vCPUs (Intel Xeon).", "r²SCAN+rVV10 relaxation, 2 runs (21 atoms): 20 s (144 k-points, 2 steps) and 60 s (36 k-points, 16 steps) on 16 vCPUs (Intel Xeon).", "r²SCAN+rVV10 single point with band energies, 2 runs (21 atoms, 36 k-points): 9 s (bands at 92 k-points) and 14 s (bands at 30 k-points) on 16 vCPUs (Intel Xeon).", "Together these used 35 vCPU-minutes."]}}